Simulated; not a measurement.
{"formula": "Sb2S3", "space_group": "P-1", "property": "point defect", "of": {"defect": "S on Sb's site", "site": ["Sb", "2i", 0.0624, 0.1378, 0.1507]}, "method": {"name": "r²SCAN+rVV10 supercell at one k-point, searched from several starting structures in PBEsol, corrected for its size, and set against HSE06's band edges", "program": "VASP 6.6.1, with our DFT code for the band edges and the permittivity, and pydefect 0.10.1 for the correction"}, "notes": ["Charges from +1 to −1 were calculated, in a supercell of 60 atoms whose images lie 10.9 Å apart. There, at one mean-value k-point, away from Γ, VASP relaxed 13 defect structures with PBEsol, and then, with r²SCAN+rVV10, the best at each charge that the defect held. A relaxation stops, often at its first step in the second functional, once it is predicted to gain under 4 meV more in the first or 8 meV in the second, and that gain is counted. One that runs out of steps may have up to 50 meV left. The size correction (after Kumagai and Oba) uses a static permittivity of 8.0 to 12.2 by axis. Of three sites it is on the one that is lowest at a charge of +1, by 0.06 and 0.10 eV in PBEsol. Its other charges were started only there, and on another site its levels may differ. Of the four sites that Sb has, only three were calculated.", "The remaining notes are on the crystal's structure and ground state.", "The gap in r²SCAN+rVV10 is typically 20 to 30% too narrow, by our tests."], "caution": "Some of these results are doubtful; see the notes after them.", "values": {"host_band_gap_eV": 2.44, "stable_charges": [1, -1], "further_charges_may_be_stable": true, "transition_levels": [{"charges": "+1/-1", "above_valence_band_eV": 1.14, "below_conduction_band_eV": 1.3}], "formation_energy_with_fermi_level_at_valence_band_top_eV": {"+1": 0.48, "0": 1.69, "-1": 2.76}, "formation_energy_with_fermi_level_in_mid_gap_eV": 1.54, "growth_for_these_energies": {"favours_the_defect": "most", "chemical_potentials_from_elements_at_0_K_eV": {"S": -0.15, "Sb": -0.47}, "in_equilibrium_with": ["solid SbS₂ (structure by analogy)"]}, "opposite_growth": {"chemical_potentials_from_elements_at_0_K_eV": {"S": -0.44, "Sb": -0.03}, "in_equilibrium_with": ["solid SbS (structure by analogy)"], "adds_to_formation_energy_eV": 0.73}, "capture_of_a_carrier": {"charge_before": 1, "captures": "electron", "zero_phonon_line_eV": 1.23, "relaxation_energy_eV": 0.82, "mean_phonon_energy_meV": 17, "huang_rhys_factor": 48.2, "classical_barrier_to_nonradiative_capture_eV": 0.05, "emission_peak_if_radiative_eV": null, "emission_width_at_300_K_eV": null}}, "structure": {"cell": {"a": 6.211, "b": 8.804, "c": 10.501, "alpha": 100.19, "beta": 97.85, "gamma": 89.09}, "sites": [["Sb", "2i", 0.0624, 0.1378, 0.1507], ["Sb", "2i", 0.1632, 0.8184, 0.3454], ["Sb", "2i", 0.42, 0.6965, 0.6632], ["Sb", "2i", 0.3882, 0.3664, 0.8343], ["S", "2i", 0.0593, 0.0904, 0.3766], ["S", "2i", 0.0383, 0.27, 0.8752], ["S", "2i", 0.2321, 0.394, 0.2366], ["S", "2i", 0.2777, 0.4308, 0.6141], ["S", "2i", 0.3106, 0.7678, 0.8841], ["S", "2i", 0.4879, 0.892, 0.2608]], "relaxed_in": "r²SCAN+rVV10", "starting_structure": "a guess, made by putting other elements into another crystal's structure, and relaxing or resizing it with learned potentials"}, "ground_state": {"method": "r²SCAN+rVV10", "program": "our DFT code", "energy_above_hull_meV_per_atom": 39, "magnetic_order": "none"}, "notes_on_the_results": {"notes": ["Aligned by the mean electrostatic potential, HSE06's valence-band top lies 0.32 eV below r²SCAN+rVV10's, and its conduction-band bottom 0.18 eV above r²SCAN+rVV10's, whose gap is 1.94 eV with the supercell's settings. These values leave out spin–orbit coupling, which narrows the ground state's gap by 0.03 eV. Unless it is said below, a deep level stays put while those edges move, so its depth changes by that edge's shift.", "The level (+1/−1) takes more than one electron at once, but there the charge 0 lies 0.07 eV higher, so near that a negative U isn't shown.", "At a charge of +1, it has 3 S at 2.04 to 2.10 Å, where Sb had 3 S at 2.45 to 2.48 Å, and lies 0.5 Å off the site. At a charge of −1, it has 2 S at 2.04 to 2.09 Å, where Sb had 3 S at 2.45 to 2.48 Å (of which 1 S is now 3.30 Å away), and lies 0.4 Å off the site, and one S atom has moved 0.9 Å away from the defect's site.", "At a charge of +1 the defect can capture an electron from the conduction-band bottom, which frees 1.23 eV. The atoms then move, by 9.1 amu^½ Å in mass-weighted distance, and give 0.82 eV to phonons, so the emission peaks at 0.41 eV. Of that relaxation, 0.07 eV is the correction for the cell's size, mostly for the ions' polarisation beyond it. The motion and its forces are only those within the cell. By the forces that set off that motion, the phonons' mean energy is 17 meV, and so the Huang–Rhys factor is 48. That makes the band 0.28 eV wide at half its height in the cold, and 0.49 eV at 300 K. The two states' parabolas cross 0.05 eV up, which is the classical barrier to capture without light. Any error in HSE06's gap passes into these energies. This capture is at the level (+1/0), 1.21 eV above the valence-band top and 1.23 eV below the conduction-band bottom. That isn't among the levels above, since the state at a charge of 0 misses being stable by 0.07 eV where it comes nearest. In that state, with one unpaired electron and 67% of the atoms' spin on two S, it has 2 S at 2.01 to 2.06 Å, where Sb had 3 S at 2.45 to 2.48 Å (of which 1 S is now 2.77 Å away), and lies 0.4 Å off the site. Stiff modes rule the phonons' mean energy, so the Huang–Rhys factor is a lower bound. By these energies so much of what the capture frees goes to phonons that it would hardly give light, so its peak and width are only for information. In our tests in GaN, this method's emission peaks were 0.15 to 0.9 eV too low.", "Only the nearest neighbours are listed, so longer bonds may be left out. HSE06 often makes so wide a gap too narrow, by a few tenths of an eV or, in the widest, by over 2 eV, so levels may lie further from one edge or both than is given, and one just inside the true gap may be missed. The edges' error also passes into the formation energies of charged states, and of those with a shallow or localised carrier.", "The remaining notes are on the crystal's structure and ground state.", "The crystal lies 39 meV per atom above another structure of this formula, one from the Materials Project in space group Pnma, whose strongest bonds, judged by their lengths, form chains."], "on_the_method": {"known_error": "This sort of defect wasn't checked systematically, but donors' levels deeper than 0.1 eV were 0.4 eV from measured ones on average, and anion vacancies' 0.6 eV; formation energies were 0.5 eV off for Schottky and Frenkel pairs, nearly all in halides, and a like calculation of neutral oxygen vacancies was 0.8 eV off."}}, "run_times": {"this_property": ["Our DFT code, r²SCAN single point (20 atoms, 24 k-points): 18 s on 4 vCPUs (AMD EPYC).", "Our DFT code, r²SCAN single point (20 atoms, 72 k-points): 14 s on 16 vCPUs (AMD EPYC).", "Our DFT code, r²SCAN single point with band energies, 3 runs (20 atoms, 24 k-points): from 9 s (bands at 15 k-points) to 14 s (bands at 45 k-points) on 16 vCPUs (AMD EPYC), summing to 36 s.", "Our DFT code, HSE06 single point with band energies (20 atoms, 24 k-points, bands at 4 k-points): 4.2 min on 32 vCPUs (AMD EPYC).", "Our DFT code, r²SCAN single point with band energies (20 atoms, 40 k-points, bands at 4 k-points): 11 s on 16 vCPUs (AMD EPYC).", "Our DFT code, r²SCAN DFPT Γ-point phonons, permittivity and Born charges with their ground state (20 atoms, 36 k-points, further k-points of its own for the field's response): 2.2 min on 16 vCPUs (AMD EPYC).", "pydefect, finite-size charge corrections, 20 runs: 2 to 4 s each on 4 vCPUs, summing to 55 s.", "Its runs, timed or not, include those on the perfect crystal, and any on an element, but not those behind its hull of competing phases."]}}